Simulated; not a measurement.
{"formula": "SrMg4Pd", "space_group": "Pmma", "property": "surface energy and work function", "of": {"face": "(1 0 1)", "termination": "half a plane of Mg, with Sr at 0.92 Å beneath it as cut"}, "method": {"name": "r²SCAN on a slab", "program": "dft", "known_error": "In our r²SCAN tests, work functions were 0.2 eV too low on average and up to 0.7 (37 faces of 16 crystals), and five elements' mean surface energies within 21% of measurement; compounds' are untested."}, "notes": ["The surface stress is rough: in our test on one face of a metal, it went from 0.8 to 1.9 N/m with the mesh and the thickness.", "The cut leaves half of one plane on each side, and a face that ends in a whole plane can have very different values.", "The cut breaks 21.5 Sr–Mg (3.61 to 3.89 Å), 13.7 Mg–Mg (3.10 to 3.53 Å) and 2.0 Mg–Pd (2.66 Å) bonds per nm², for the two new faces together.", "The slab is bare and stoichiometric. A learned potential (PET-OMat) chose its cut and starting positions, from which r²SCAN relaxed it. A reconstruction may have been missed, and no other thickness was tried."], "values": {"surface_energy_J_per_m2": 0.73, "work_function_eV": 3.04, "tensile_surface_stress_averaged_over_directions_N_per_m": 0.5, "outer_atoms_move_out_from_slab_middle_A": {"Mg": -0.12}}, "structure": {"cell": {"a": 8.824, "b": 4.324, "c": 7.85}, "sites": [["Sr", "2e", 0.25, 0, 0.4075], ["Mg", "2a", 0, 0, 0], ["Mg", "2f", 0.25, 0.5, 0.0388], ["Mg", "4j", 0.0674, 0.5, 0.7117], ["Pd", "2e", 0.25, 0, 0.8104]], "relaxed_in": "r²SCAN", "starting_structure": "a calculated one from the Open Quantum Materials Database", "slab": {"atoms": 48, "thickness_A": 11.7, "surface_cell": {"a": 4.32, "b": 23.62, "gamma": 90.0}}}, "ground_state": {"method": "r²SCAN", "program": "dft", "energy_above_hull_meV_per_atom": 3, "magnetic_order": "none"}, "notes_on_the_results": {"notes": ["Another cut of this face gives 0.73 J/m², as the mean of its two sides."]}, "run_times": {"this_property": ["The learned potential PET-OMat, first guess at the structure, which DFT may not use (12 atoms): 12 s on 4 vCPUs (AMD EPYC).", "The learned potential PET-OMat, screening and relaxations of candidate slabs, 3 runs (at most 112 atoms): from 39 s (1 face) to 4.2 min (13 faces) on 16 vCPUs (AMD EPYC), summing to 5.7 min.", "r²SCAN relaxation in a fixed cell, 5 runs (cell with vacuum): from 28 s (24 atoms, 45 k-points, 4 steps) to 68 s (48 atoms, 18 k-points, 4 steps) on 16 vCPUs, summing to 3.9 min.", "r²SCAN single point, 10 runs: from 12 s (12 atoms, 728 k-points) to 2.6 min (48 atoms, 52 k-points, cell with vacuum) on 16 vCPUs, summing to 10 min.", "Together these used 5.2 vCPU-hours.", "These runs were for 5 cuts of its faces together."]}}